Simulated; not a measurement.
{"formula": "RhPdZn6", "space_group": "Fmmm", "property": "relaxed structure and formation energy", "method": {"name": "r²SCAN", "program": "dft", "known_error": "On alloys and other crystals with few anions or none in our tests, it missed measured formation enthalpies by 0.05 eV per atom and volumes by 1.5% on average. Its competing phases and elements may have used any of our builds. Put on one zero, their energies agreed within 0.13 meV per atom in nine of ten, but about one magnetic run in fifty ended in another state."}, "notes": ["A learned potential took the relaxation's first steps, and DFT finished it. No distortion of lower symmetry was looked for, except any that an order of spins or orbitals brings, so the crystal may be unstable against one.", "The hull is built from a list of measured and predicted phases of these elements, in the same method. Most of those were relaxed by a learned potential and then loosely by DFT, which in a few left the potential's cell as it was.", "In our tests the cohesive energies of 22 transition metals missed by 0.4 eV per atom on average, and a compound carries its elements' errors in proportion.", "The states at the Fermi level are averaged over about 0.1 eV.", "A label such as Zn1 counts that element's sites, in the structure's order.", "The formation energy is relative to fcc Rh, fcc Pd (ferromagnetic in r²SCAN, unlike the real metal; the moments lower that metal by about 10 meV per Pd atom) and hcp Zn.", "Our list of phases has no other structure of this formula, so none was compared."], "structure": {"cell": {"a": 5.717, "b": 7.213, "c": 10.769}, "sites": [["Rh", "4a", 0, 0, 0], ["Pd", "4b", 0, 0, 0.5], ["Zn", "8i", 0, 0, 0.2462], ["Zn", "16j", 0.25, 0.25, 0.121]], "relaxed_in": "r²SCAN", "before_relaxation": {"source": "a calculated one from the Alexandria database", "space_group": "Fmmm", "cell": {"a": 5.868, "b": 7.301, "c": 10.83}, "sites": [["Rh", "4a", 0, 0, 0], ["Pd", "4b", 0, 0, 0.5], ["Zn", "8i", 0, 0, 0.246], ["Zn", "16j", 0.25, 0.25, 0.1213]]}}, "values": {"formation_energy_eV_per_atom": -0.291, "energy_above_hull_meV_per_atom": 90, "cohesive_energy_eV_per_atom": 2.59, "band_gap_eV": 0.0, "states_at_fermi_level_per_eV_per_atom": 0.31, "unenhanced_sommerfeld_coefficient_mJ_per_K2_per_mol_of_atoms": 0.74, "density_g_per_cm3": 9.0, "volume_Å3_per_atom": 13.88, "magnetic_order": "none", "dimensions_of_bonding": 3, "is_polar": false, "nearest_neighbours_Å": {"Zn–Zn": 2.61, "Pd–Zn": 2.64, "Rh–Zn": 2.64}, "neighbours": {"Rh": "10 Zn (8 at 2.64 and 2 at 2.65 Å) and 2 Pd at 2.86 Å [cuboctahedron]", "Pd": "10 Zn (8 at 2.64 and 2 at 2.73 Å) and 2 Rh at 2.86 Å [cuboctahedron]", "Zn1": "1 Rh at 2.65 Å, 10 Zn (4 at 2.67, 4 at 2.71 and 2 at 2.86 Å) and 1 Pd at 2.73 Å [cuboctahedron]", "Zn2": "8 Zn at 2.61 to 2.86 Å, 2 Rh at 2.64 Å and 2 Pd at 2.64 Å [cuboctahedron]"}, "lowest_mixture_of_other_formulas": [{"formula": "PdZn3", "space_group": "I4/mmm", "share_of_atoms": 0.5, "formation_energy_eV_per_atom": -0.376, "structure_is_from": "the Materials Project"}, {"formula": "RhZn3", "space_group": "I4/mmm", "share_of_atoms": 0.5, "formation_energy_eV_per_atom": -0.386, "structure_is_from": "Alexandria"}], "energy_above_that_mixture_meV_per_atom": 90}, "notes_on_the_results": {"notes": ["No lower state came from starting with parallel or opposed spins."]}, "run_times": {"relaxation_and_ground_state": ["The learned potential PET-MAD, first guess at the structure, which DFT may not use (8 atoms): 9 s on 4 vCPUs (AMD EPYC).", "r²SCAN single point, 6 runs (8 atoms): from 8 s (288 k-points, light settings) to 23 s (972 k-points) on 4 vCPUs (Intel Xeon), summing to 97 s.", "r²SCAN single point, 4 runs (16 atoms, 144 k-points, spin-polarised, light settings): 9 to 20 s each on 16 vCPUs (Intel Xeon), summing to 65 s.", "r²SCAN relaxation, 2 runs (8 atoms, 5 steps): 19 s (360 k-points) and 27 s (972 k-points) on 16 vCPUs (Intel Xeon).", "r²SCAN single point with band energies (8 atoms, 384 k-points, bands at 343 k-points): 13 s on 16 vCPUs (Intel Xeon).", "Together these used 40 vCPU-minutes."]}}